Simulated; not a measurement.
{"formula": "Ca3Cu4Si4", "space_group": "Immm", "property": "Bader charges", "method": {"name": "r²SCAN, with Bader's analysis of the density", "program": "our DFT code", "known_error": "In our tests on over 100 crystals, our DFT code's and VASP's mean charges of an element differed by 0.01 e in the median, and by about 0.3 e at most, in perchlorates, where our DFT code's match a calculation with all the electrons."}, "notes": ["Sites are numbered by element in the order of the structure's list, and are given only where an element's atoms differ by 0.05 e or more.", "A Bader charge is not an oxidation state: in a salt it's usually smaller, and in an alloy it also counts how the atoms share the space.", "Our own script averages the atoms' charges, and gives any maximum of the density on a bond between two like atoms of a non-metal or metalloid to those atoms.", "Electrons between the atoms, as in an electride, count as an atom's unless the density has a maximum there."], "values": {"mean_charges_e": {"Ca": 1.4, "Cu": -0.47, "Si": -0.58}, "charges_of_unlike_sites_e": {"Cu1": -0.33, "Cu2": -0.61, "Si1": -0.74, "Si2": -0.42}, "mean_basin_volumes_Å3": {"Ca": 13.5, "Cu": 17.6, "Si": 22.0}}, "structure": {"cell": {"a": 4.094, "b": 4.136, "c": 23.497}, "sites": [["Ca", "2a", 0, 0, 0], ["Ca", "4j", 0.5, 0, 0.1498], ["Cu", "4i", 0, 0, 0.2495], ["Cu", "4j", 0.5, 0, 0.4021], ["Si", "4i", 0, 0, 0.45], ["Si", "4j", 0.5, 0, 0.3026]], "relaxed_in": "r²SCAN", "starting_structure": "a calculated one from the Alexandria database"}, "ground_state": {"method": "r²SCAN", "program": "our DFT code", "energy_above_hull_meV_per_atom": 6, "magnetic_order": "none"}, "run_times": {"this_property": ["Our DFT code, r²SCAN single point with Bader charges (11 atoms, 480 k-points): 44 s on 4 vCPUs (AMD EPYC)."]}}